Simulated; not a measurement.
{"formula": "Li8N2Te", "space_group": "I4_1md", "property": "point defect", "of": {"defect": "interstitial H"}, "method": {"name": "HSE06 supercell at one k-point, with the atoms held where r²SCAN left them after a search in PBEsol, and corrected for its size", "program": "VASP 6.6.1, with our DFT code for the band gap and the permittivities, and pydefect 0.10.1 for the correction", "known_error": "Hydrogen's levels were 0.09 eV from measured ones on average in eight semiconductors, though in wide gaps it came out deep where a shallow state is also seen."}, "notes": ["Charges from +1 to −1 were calculated, in a supercell of 88 atoms whose images lie 10.1 Å apart. There, at one mean-value k-point, away from Γ, VASP relaxed eleven defect structures with PBEsol, and then, with r²SCAN, the best at each charge that the defect held. A relaxation stops, often at its first step in the second functional, once it is predicted to gain under 4 meV more in the first or 8 meV in the second, and that gain is counted. One that runs out of steps may have up to 50 meV left. The size correction (after Kumagai and Oba) uses a static permittivity of 14.9 to 15.2 by axis.", "Only its likeliest places were calculated, so a lower one may have been missed. Only the nearest neighbours are listed, so longer bonds may be left out.", "The remaining notes are on the crystal's structure and ground state.", "The gap in r²SCAN is typically 20 to 30% too narrow, by our tests."], "caution": "Some of these results are doubtful; see the notes after them.", "structure": {"cell": {"a": 7.167, "c": 10.191}, "sites": [["Li", "4a", 0, 0, 0], ["Li", "4a", 0, 0, 0.4178], ["Li", "8b", 0, 0.1542, 0.1845], ["Li", "16c", 0.1861, 0.2456, 0.5476], ["N", "8b", 0, 0.269, 0.3759], ["Te", "4a", 0, 0, 0.7296]], "relaxed_in": "r²SCAN", "starting_structure": "a calculated one from the Materials Project"}, "values": {"host_band_gap_eV": 3.39, "stable_charges": null, "transition_levels": [{"charges": "+1/-1", "above_valence_band_eV": null, "below_conduction_band_eV": null}]}, "ground_state": {"method": "r²SCAN", "program": "our DFT code", "energy_above_hull_meV_per_atom": 0, "magnetic_order": "none"}, "notes_on_the_results": {"notes": ["VASP then ran HSE06 on two of the defect's structures and on the perfect cell, with the atoms held. Those are the states that were stable in r²SCAN or might become so, and the hybrid hasn't tested any other charge. The valence-band top is the perfect cell's highest level, moved by r²SCAN's step from its k-point to the true top, and the gap of 3.4 eV is HSE06's by our DFT code. These values leave out spin–orbit coupling, which narrows the ground state's gap by 0.04 eV.", "As the Fermi level rises through the gap, the defect's charge seems to go from +1 to −1. (+1/−1) isn't settled: at a charge of 0, the search for a trapped electron found only one that has at most a quarter of its orbital on any one atom, and whose depth this method can't give. Such a carrier can still be a small polaron that one atom shares with its neighbours. By r²SCAN or r²SCAN+rVV10, with the self-interaction taken out, most that we examined had over two thirds of their orbital on seven atoms. Whatever that state's energy, the charges +1 and −1 cross 2.38 eV above the valence-band top and 1.01 eV below the conduction-band bottom, so the donor level is at least that deep. The charge of −1 may not be stable at all, since the state at a charge of 0 may lie lower.", "Counting from the valence-band top, the study from r²SCAN's energies, in the same gap, has (+1/−1) unsettled at 2.36 eV.", "At a charge of +1, it has 1 N at 1.04 Å, and 2 Li atoms have moved 0.8 to 1.0 Å off their sites. At a charge of −1, it has 4 Li at 1.67 to 1.80 Å.", "HSE06 often makes so wide a gap too narrow, by a few tenths of an eV or, in the widest, by over 2 eV, so levels may lie further from one edge or both than is given, and one just inside the true gap may be missed."]}, "run_times": {"this_property": ["Our DFT code, r²SCAN single point (22 atoms, 75 k-points): 12 s on 4 vCPUs (AMD EPYC).", "Our DFT code, HSE06 single point with band energies (22 atoms, 75 k-points, bands at 4 k-points): 1.8 min on 16 vCPUs (AMD EPYC).", "Our DFT code, r²SCAN single point with band energies (22 atoms, 75 k-points, bands at 4 k-points): 11 s on 4 vCPUs (AMD EPYC).", "Our DFT code, r²SCAN DFPT Γ-point phonons, permittivity and Born charges with their ground state (22 atoms, 75 k-points, further k-points of its own for the field's response): 39 s on 16 vCPUs (AMD EPYC).", "pydefect, finite-size charge corrections, 19 runs: 2 to 7 s each on 4 vCPUs (AMD EPYC), summing to 60 s.", "Its runs, timed or not, include those on the perfect crystal, and the semilocal search for the defect's structures."]}}